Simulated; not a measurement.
{"formula": "In2Se3", "space_group": "Cc", "property": "spin–orbit splittings at the band edges", "method": {"name": "r²SCAN with spin–orbit coupling", "program": "dft", "known_error": "In our tests on 11 semiconductors with no atom heavier than tellurium, r²SCAN's split-off energies were typically 5% under the measured ones (in Carrier and Wei, arXiv:cond-mat/0403409), while its gaps are usually too narrow, and its spin splittings have had only one test against measurement (Sakano et al., arXiv:1205.3005)."}, "notes": ["The bands, and so the gap, were made self-consistent with spin–orbit coupling, with no atom moved."], "caution": "The crystal's structure or ground state is in some doubt; see the notes after the results.", "structure": {"cell": {"a": 7.093, "b": 12.275, "c": 7.077, "beta": 109.23}, "sites": [["In", "4a", 0, 0.0847, 0], ["In", "4a", 0.0281, 0.2558, 0.5036], ["Se", "4a", 0.1249, 0.4243, 0.3517], ["Se", "4a", 0.138, 0.2669, 0.8956], ["Se", "4a", 0.1781, 0.0801, 0.3912]], "relaxed_in": "r²SCAN+rVV10", "starting_structure": "a calculated one from the Alexandria database"}, "values": {"r²SCAN_gap_without_the_coupling_eV": 1.04, "r²SCAN_gap_with_the_coupling_eV": 1.0, "valence_top_at": "Γ", "conduction_bottom_at": "Γ", "valence_spin_splitting_meV": 0, "valence_spin_splitting_coefficient_α_eV_Å": 0.08, "conduction_spin_splitting_meV": 0, "conduction_spin_splitting_coefficient_α_eV_Å": 0.1}, "measured": ["Measured on In2Se3 (alpha, 3R rhombohedral, R3m): band gap 1.42 eV (single crystal, UV-vis absorption).", "Measured on In2Se3 (α): band gap 1.2 eV.", "Measured on In2Se3 (phase not stated): band gap 1.3 eV."], "ground_state": {"method": "r²SCAN+rVV10", "program": "dft", "energy_above_hull_meV_per_atom": 9, "magnetic_order": "none"}, "notes_on_the_results": {"notes": ["Without the coupling, neither edge is a threefold level that lies clear of the other bands, so no split-off energy is given.", "Spins at the valence edge: the band's two branches lie within 1 meV of each other. Near Γ they part by 2αk, with a linear coefficient α of 0.08 eV Å along [3 0 −2], under 0.05 along [0 1 0], and next to nothing at right angles to both. The spins mix Rashba's pattern with Dresselhaus's. Their component along any one axis makes up at most 72% of their squared length, with each direction of k weighted by its splitting squared. Rashba's pattern makes up 53% of the spins' squared length, with the same weights.", "Spins at the conduction edge: the band's two branches lie within 1 meV of each other. Near Γ they part by 2αk, with a linear coefficient α of 0.10 eV Å along [0 1 0], 0.09 roughly along [1 0 2], and next to nothing at right angles to both. The spins mix Rashba's pattern with Dresselhaus's. Their component along any one axis makes up at most 59% of their squared length, with each direction of k weighted by its splitting squared. Rashba's pattern makes up 31% of the spins' squared length, with the same weights.", "The remaining notes are on the crystal's structure and ground state.", "The crystal lies 9 meV per atom above another structure of this formula, one built by analogy with a form of In₂S₃, in space group I4_1/amd.", "At its size, the gap in r²SCAN+rVV10 is typically 20 to 40% too narrow, by our tests, and can be under half the real one."]}, "run_times": {"this_property": ["r²SCAN single point, 2 runs (10 atoms): 14 s (36 k-points) and 36 s (135 k-points) on 4 vCPUs (AMD EPYC).", "r²SCAN single point with band energies, 2 runs (10 atoms, 36 k-points): 15 s (bands at 5 k-points) and 38 s (bands at 64 k-points) on 4 vCPUs (AMD EPYC).", "r²SCAN+SOC single point with band energies (10 atoms, 36 k-points, with a search for the band edges over many further k-points): 50 s on 16 vCPUs (AMD EPYC).", "Together these used 20 vCPU-minutes."]}}